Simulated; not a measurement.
{"material": "amorphous SiO₂/largely crystalline HfO₂ with an oxide layer of Ti, at 10.9×10¹⁴ cations/cm²", "family": "thinner and thicker dipole layers between amorphous silica and largely crystalline hafnia", "design": {"dopant": "Ti", "codopant": null, "share": 50, "cations": 12}, "added_cations_1e14_per_cm2": {"Ti": 10.88}, "method": "Learned potentials made this structure. NEP89 quenched the two films, and PET-MAD relaxed them, and then, with every mass set to 25 u, melted the middle of the stack at 5000 K, held it at 3200 K for 4.5 ps, cooled it to 1400 K in 9 ps and then to 100 K, and relaxed it. r²SCAN at 500 eV (PAW, Γ point, dipole correction) then relaxed it for up to 12 steps, towards 0.12 eV/Å. Atoms tagged 0 stayed where the potentials put them, and those tagged 2 moved as one body. The undoped stacks' and crystalline oxides' values were calculated beforehand in the DFT code, with the same PAW files. A threshold shift is the vacuum step of a blank, which is the same stack with a layer of HfO₂, less this stack's. The blank's layer has as many cations as this one. What HSE06 adds to the blank is taken from a blank with eight. No cell was tested for whether bonds still join the silica to the hafnia.", "check_against_measurements": "At this dose the method failed its check. With La, Al and Y, mean shifts from the blank were 0.37 V off, where predicting no shift gives 0.29, though the three came out in the measured order. From the stack with no layer, which wasn't the check's zero, they were 0.20 V off. The measured values were interpolated or scaled from other doses, and the other elements and quantities are unchecked at this one. Measured with Ti alone, in other stacks: about +0.25 V for 1 nm of its oxide (Maeng et al., Applied Physics Letters 96, 082905, 2010).", "limits": "There is no silicon channel, gate metal or fixed charge, and the layer was put at the interface by hand. The potentials have no explicit long-range electrostatics. PET-MAD's energies favour large dipoles more than r²SCAN's do, so it probably exaggerates differences between layers. The slab's free faces can set its gap. The melt's height is fixed by an assumed volume for each oxide, which the added thickness mostly repeats.", "note": "This is one small glass. Its step scatters from glass to glass by 0.6 to 1.2 V, depending on the layer, so only the mean of many is a prediction. A state's shares are as the DFT code divides it among the atoms, and another division would give other shares.", "zero_of_the_shifts": "The blank only adds HfO₂ to HfO₂, which should shift nothing, yet its vacuum step lies 0.41 ± 0.05 V from that of the stack with no layer, for an unknown cause. So the zero of these shifts is unsure by about that much, and those from the blank were mostly more negative than the measured ones. This layer's mean shift is negative from the blank and positive from the stack with no layer, so the calculation doesn't show which way it moves a threshold.", "threshold_shift_of_all_cells_V": {"mean": -0.198, "standard_error": 0.073, "cells": 126, "mean_from_the_stack_with_no_layer": 0.211}, "r2SCAN": {"vacuum_step_hafnia_less_silica_eV": -1.789, "slab_gap_eV": 3.334, "highest_filled_state_shares": {"O": 0.95, "Si": 0.02, "Hf": 0.0, "Ti": 0.03}, "lowest_empty_state_shares": {"O": 0.18, "Si": 0.0, "Hf": 0.01, "Ti": 0.81}, "threshold_shift_V": 0.778, "largest_force_left_eV_per_angstrom": 0.117, "dopants": {"Ti": {"effective_coordination_number": 4.5, "oxygen_bond_angstrom": 1.877, "share_of_its_oxygens_on_Si": 0.39, "share_of_its_oxygens_on_Hf": 0.41}}, "Si_O_Si_bridges": 39, "oxygens_on_one_Si": 18, "O_O_bonds": 0}, "structure_from_the_learned_potentials": {"cell_angstrom": [10.5, 10.5, 30.0], "elements": "O O Si O O O O O O Si Si O Si Si Si O O O Si O O O Si O O O Si Si O O Si O O O Si O Si O O Si O O O O O Si O Si O Si Si O O Si Si Si O O O O O Si O O O O Si Si O O O O Hf O O Hf Hf O O Hf O O O Hf O O O O O O O O O Hf O O O Hf Hf O O Hf O Hf O O Hf O Hf O Hf O O O Hf O Hf Hf O O O O O Hf Hf O Hf Hf Hf Hf O O O O O O Hf O O O O Hf O O O O Ti Ti O O O O O Ti O Ti O O O O Ti O Ti Ti Ti O Ti O Ti O O Ti O O Ti O O O O O", "tags": "011110111000001011111011111000010110111000100010011000110110111011010101211221211111222112112222112221111222212121111222221121121111112211222222111111111111111111111111111111111111", "positions_angstrom": [[4.499, 5.243, 7.968], [1.864, 2.679, 9.787], [2.507, 4.738, 13.503], [2.489, 0.228, 14.811], [3.258, 8.949, 12.938], [5.368, 9.921, 7.798], [3.203, 4.099, 14.83], [9.99, 1.423, 11.161], [8.307, 7.234, 10.56], [0.792, 3.009, 8.618], [7.914, 2.068, 6.344], [8.447, 5.785, 8.477], [2.76, 0.124, 5.604], [0.438, 2.083, 5.834], [7.352, 6.483, 9.498], [2.792, 8.955, 5.19], [1.146, 8.158, 14.254], [6.388, 5.225, 9.913], [8.992, 7.991, 11.81], [6.226, 7.63, 9.101], [9.885, 6.838, 12.52], [0.823, 3.657, 5.449], [4.917, 8.01, 10.074], [5.876, 1.063, 9.816], [4.78, 2.818, 16.686], [7.768, 2.561, 10.463], [3.055, 2.929, 10.883], [3.788, 9.513, 7.991], [1.086, 4.467, 7.9], [6.609, 2.054, 5.339], [2.963, 7.455, 6.021], [4.173, 6.558, 10.25], [4.731, 3.863, 5.714], [5.719, 3.097, 11.918], [4.782, 5.192, 9.57], [4.02, 1.155, 5.185], [2.708, 7.773, 13.925], [1.83, 0.64, 19.16], [5.547, 8.677, 11.405], [8.201, 5.135, 7.02], [9.337, 1.757, 5.591], [6.716, 5.608, 6.451], [9.891, 9.294, 11.47], [8.079, 3.522, 7.048], [2.84, 0.066, 7.223], [6.01, 0.874, 8.214], [7.839, 8.561, 12.791], [5.057, 2.26, 5.871], [9.622, 5.495, 6.25], [9.31, 2.819, 10.752], [6.466, 1.888, 11.082], [3.342, 8.028, 7.498], [1.396, 0.926, 5.144], [5.08, 5.308, 6.439], [3.037, 6.894, 16.864], [6.65, 5.813, 14.127], [7.493, 1.018, 7.535], [1.278, 0.282, 12.565], [4.134, 3.8, 10.04], [1.676, 6.366, 6.038], [3.019, 6.298, 13.368], [6.243, 8.289, 12.798], [9.874, 3.22, 9.314], [4.261, 6.503, 5.64], [3.847, 9.16, 9.59], [9.302, 2.025, 16.592], [0.707, 5.04, 6.387], [10.2, 0.219, 12.193], [0.707, 1.94, 7.416], [3.45, 1.461, 11.495], [5.08, 1.998, 7.484], [9.857, 4.729, 15.71], [9.03, 4.589, 23.318], [7.297, 2.694, 19.318], [7.558, 2.397, 14.807], [3.778, 2.002, 24.423], [7.278, 2.003, 24.425], [6.836, 4.589, 16.525], [5.528, 5.951, 24.798], [2.128, 9.044, 19.233], [5.46, 2.09, 20.927], [5.537, 4.852, 21.212], [9.023, 10.057, 21.234], [8.971, 8.916, 19.594], [0.274, 8.726, 23.042], [9.031, 3.147, 24.847], [3.778, 8.725, 23.039], [1.6, 9.542, 17.278], [3.721, 4.916, 19.296], [3.782, 6.003, 22.839], [3.266, 7.926, 15.533], [5.393, 7.472, 20.642], [7.273, 8.724, 23.04], [9.023, 9.838, 23.325], [7.276, 6.005, 22.839], [9.024, 0.703, 24.797], [1.986, 4.937, 21.212], [0.409, 6.472, 20.696], [5.526, 9.841, 23.328], [7.283, 3.475, 23.031], [2.027, 3.144, 24.841], [0.352, 0.993, 20.688], [4.077, 9.871, 19.322], [5.415, 3.622, 19.55], [7.36, 7.717, 19.217], [0.279, 6.005, 22.838], [5.531, 4.591, 23.316], [5.527, 0.706, 24.804], [0.275, 7.248, 24.428], [0.293, 8.064, 19.322], [3.777, 7.249, 24.428], [2.201, 7.483, 20.795], [9.022, 8.393, 24.852], [6.619, 5.321, 19.008], [6.998, 6.549, 17.371], [3.719, 2.479, 19.238], [7.231, 6.28, 20.711], [0.277, 2.002, 24.421], [2.026, 5.949, 24.794], [3.781, 3.473, 23.029], [2.027, 0.702, 24.795], [0.274, 0.754, 22.838], [4.417, 1.606, 14.081], [7.245, 1.07, 20.756], [7.273, 7.249, 24.429], [8.867, 4.788, 20.931], [2.052, 3.643, 19.631], [2.026, 9.836, 23.323], [0.52, 1.052, 17.516], [3.772, 6.27, 20.751], [5.702, 4.452, 14.196], [9.024, 4.273, 17.933], [1.982, 2.266, 21.129], [7.443, 10.146, 15.826], [3.784, 0.754, 22.84], [2.026, 8.392, 24.85], [3.634, 0.967, 20.654], [6.609, 6.871, 15.376], [7.274, 0.755, 22.841], [0.279, 3.474, 23.027], [5.524, 8.396, 24.857], [2.03, 4.588, 23.316], [9.027, 5.951, 24.796], [5.529, 3.149, 24.842], [1.533, 6.284, 16.706], [4.665, 0.054, 16.448], [9.78, 5.177, 13.178], [5.827, 9.289, 15.87], [2.695, 3.881, 12.153], [9.31, 0.497, 13.516], [9.904, 0.101, 18.939], [2.124, 1.966, 16.754], [5.824, 8.295, 17.461], [3.018, 0.298, 12.916], [3.198, 7.563, 18.322], [3.674, 1.47, 15.918], [5.659, 10.07, 21.199], [0.628, 5.26, 19.067], [1.983, 10.062, 21.224], [6.702, 1.005, 12.449], [4.753, 4.362, 15.817], [9.084, 2.084, 20.952], [5.733, 9.047, 19.529], [8.983, 3.465, 19.624], [8.654, 0.811, 15.182], [0.929, 4.793, 13.738], [10.336, 5.659, 17.253], [9.011, 6.895, 17.3], [8.425, 3.69, 16.149], [8.106, 5.152, 13.969], [7.189, 10.205, 19.233], [6.019, 2.349, 13.559], [4.293, 5.847, 16.758], [6.097, 6.662, 12.876], [1.322, 9.493, 15.495], [10.308, 10.446, 15.828], [5.608, 9.069, 14.059], [9.044, 7.313, 20.983], [0.25, 2.626, 19.126], [9.541, 3.988, 11.842]]}, "structure_after_r2SCAN": {"cell_angstrom": [10.5, 10.5, 30.0], "elements": "O O Si O O O O O O Si Si O Si Si Si O O O Si O O O Si O O O Si Si O O Si O O O Si O Si O O Si O O O O O Si O Si O Si Si O O Si Si Si O O O O O Si O O O O Si Si O O O O Hf O O Hf Hf O O Hf O O O Hf O O O O O O O O O Hf O O O Hf Hf O O Hf O Hf O O Hf O Hf O Hf O O O Hf O Hf Hf O O O O O Hf Hf O Hf Hf Hf Hf O O O O O O Hf O O O O Hf O O O O Ti Ti O O O O O Ti O Ti O O O O Ti O Ti Ti Ti O Ti O Ti O O Ti O O Ti O O O O O", "tags": "011110111000001011111011111000010110111000100010011000110110111011010101211221211111222112112222112221111222212121111222221121121111112211222222111111111111111111111111111111111111", "positions_angstrom": [[4.499, 5.243, 7.968], [1.833, 2.622, 9.789], [2.363, 4.562, 13.567], [2.297, 0.023, 14.825], [3.124, 8.796, 12.957], [5.368, 9.921, 7.798], [3.075, 3.841, 14.846], [9.81, 1.121, 11.015], [8.211, 7.094, 10.631], [0.792, 3.009, 8.618], [7.914, 2.068, 6.344], [8.447, 5.785, 8.477], [2.76, 0.124, 5.604], [0.438, 2.083, 5.834], [7.307, 6.413, 9.496], [2.792, 8.955, 5.19], [0.985, 7.962, 14.173], [6.34, 5.152, 9.883], [8.894, 7.764, 11.918], [6.204, 7.591, 9.12], [9.775, 6.565, 12.556], [0.823, 3.657, 5.449], [4.891, 7.959, 10.086], [5.872, 1.044, 9.812], [4.495, 2.587, 16.843], [7.723, 2.586, 10.583], [2.99, 2.853, 10.919], [3.788, 9.513, 7.991], [1.086, 4.467, 7.9], [6.609, 2.054, 5.339], [2.963, 7.455, 6.021], [4.125, 6.519, 10.242], [4.731, 3.863, 5.714], [5.584, 2.958, 11.947], [4.727, 5.147, 9.573], [4.02, 1.155, 5.185], [2.559, 7.588, 13.901], [1.511, 0.221, 19.204], [5.492, 8.524, 11.481], [8.201, 5.135, 7.02], [9.337, 1.757, 5.591], [6.716, 5.608, 6.451], [9.805, 9.057, 11.591], [8.079, 3.522, 7.048], [2.84, 0.066, 7.223], [6.01, 0.874, 8.214], [7.732, 8.28, 12.929], [5.057, 2.26, 5.871], [9.622, 5.495, 6.25], [9.306, 2.624, 10.727], [6.424, 1.828, 11.11], [3.342, 8.028, 7.498], [1.396, 0.926, 5.144], [5.08, 5.308, 6.439], [2.797, 6.613, 16.843], [6.524, 5.485, 14.077], [7.493, 1.018, 7.535], [1.156, 0.187, 12.541], [4.049, 3.787, 10.101], [1.676, 6.366, 6.038], [2.919, 6.106, 13.399], [6.127, 8.022, 12.868], [9.854, 3.126, 9.314], [4.261, 6.503, 5.64], [3.863, 9.143, 9.596], [9.089, 1.684, 16.605], [0.707, 5.04, 6.387], [10.08, 0.044, 12.173], [0.707, 1.94, 7.416], [3.36, 1.368, 11.528], [5.08, 1.998, 7.484], [9.56, 4.478, 15.772], [8.705, 4.101, 23.326], [6.984, 2.239, 19.297], [7.349, 2.111, 14.853], [3.454, 1.514, 24.431], [6.954, 1.515, 24.433], [6.592, 4.224, 16.55], [5.202, 5.463, 24.806], [1.831, 8.63, 19.241], [5.142, 1.606, 20.889], [5.214, 4.362, 21.203], [8.72, 9.568, 21.224], [8.665, 8.448, 19.555], [-0.05, 8.237, 23.05], [8.706, 2.659, 24.855], [3.453, 8.236, 23.047], [1.332, 9.19, 17.286], [3.399, 4.481, 19.274], [3.457, 5.515, 22.847], [3.004, 7.702, 15.555], [5.057, 7.004, 20.673], [6.948, 8.235, 23.048], [8.698, 9.349, 23.333], [6.951, 5.517, 22.847], [8.699, 0.215, 24.805], [1.668, 4.482, 21.222], [0.134, 6.05, 20.715], [5.201, 9.353, 23.336], [6.958, 2.986, 23.039], [1.702, 2.656, 24.849], [0.012, 0.527, 20.709], [3.765, 9.476, 19.391], [5.086, 3.165, 19.498], [6.986, 7.303, 19.264], [-0.046, 5.517, 22.846], [5.206, 4.103, 23.324], [5.202, 0.218, 24.812], [-0.05, 6.76, 24.436], [0.02, 7.645, 19.351], [3.452, 6.761, 24.436], [1.925, 7.038, 20.801], [8.697, 7.905, 24.86], [6.295, 4.896, 18.999], [6.713, 6.197, 17.382], [3.371, 2.044, 19.268], [6.896, 5.817, 20.715], [-0.048, 1.513, 24.43], [1.701, 5.461, 24.802], [3.456, 2.985, 23.037], [1.702, 0.214, 24.803], [-0.051, 0.266, 22.846], [4.262, 1.358, 14.141], [6.93, 0.605, 20.758], [6.948, 6.76, 24.437], [8.516, 4.301, 20.951], [1.719, 3.202, 19.63], [1.701, 9.348, 23.331], [0.243, 0.654, 17.549], [3.464, 5.792, 20.768], [5.547, 4.15, 14.217], [8.761, 3.93, 17.994], [1.629, 1.832, 21.153], [7.263, 9.895, 15.839], [3.459, 0.266, 22.848], [1.701, 7.904, 24.858], [3.268, 0.56, 20.679], [6.555, 6.468, 15.375], [6.949, 0.266, 22.849], [-0.046, 2.986, 23.035], [5.199, 7.908, 24.865], [1.705, 4.1, 23.324], [8.702, 5.463, 24.804], [5.204, 2.661, 24.85], [1.291, 5.987, 16.717], [4.435, -0.167, 16.527], [9.696, 4.896, 13.192], [5.63, 9.088, 15.938], [2.514, 3.744, 12.194], [9.182, 0.387, 13.478], [9.594, -0.341, 18.925], [1.859, 1.63, 16.851], [5.594, 7.968, 17.407], [2.892, 0.162, 12.924], [2.966, 7.226, 18.319], [3.428, 1.226, 15.994], [5.421, 9.563, 21.228], [0.374, 4.879, 19.069], [1.644, 9.61, 21.238], [6.604, 0.877, 12.442], [4.597, 4.086, 15.866], [8.752, 1.62, 20.97], [5.412, 8.615, 19.586], [8.642, 3.008, 19.639], [8.476, 0.542, 15.151], [0.815, 4.676, 13.949], [10.087, 5.377, 17.308], [8.735, 6.596, 17.462], [8.204, 3.351, 16.24], [7.952, 4.803, 13.799], [6.871, 9.773, 19.228], [5.848, 2.146, 13.58], [4.103, 5.617, 16.717], [5.941, 6.399, 12.88], [1.155, 9.233, 15.475], [10.111, 10.143, 15.785], [5.442, 8.734, 14.151], [8.732, 6.827, 20.932], [-0.082, 2.2, 19.145], [9.745, 3.653, 11.897]]}, "run_times": ["melt and quench of 2 cells with the learned potential PET-MAD, 64 runs (180 atoms): 2,387 to 5,662 s each on 4 vCPUs (AMD EPYC, Intel Xeon).", "r²SCAN relaxation, 128 runs (180 atoms): 97 to 650 s each on 16 vCPUs (AMD EPYC, Intel Xeon).", "HSE06 single point, 4 runs (180 atoms): 464 to 600 s each on 16 vCPUs (AMD EPYC)."]}